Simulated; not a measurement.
{"subject": "Diffusion of one Sb adatom at an A step (with a square microfacet) of Ru(0001)", "series": ["Adatoms at an A step (with a square microfacet) of Ru(0001), in which the adatom changes", "Sb adatoms at an A step (with a square microfacet) of metals' close-packed faces, in which the substrate's metal changes"], "substrate": "The cell has Ru₁₀₈ and one adatom, in 8.07 × 19.12 Å at 90°, and is 24.5 Å high. It was cut from the hcp crystal (a = 2.691 Å in PBEsol, and r²SCAN+rVV10's c/a of 1.577), with close-packed rows along x, and its lowest 54 atoms are held. The slab is the vicinal (1 0 -1 8) face, whose straight steps have no kinks and lie only four or five rows apart. The clean slab was relaxed in each semilocal method, also from one random shake, which found nothing lower by over 0.02 eV. No other reconstruction was tried, whatever the real face does.", "method": {"PBEsol": "Plane-wave PAW in the DFT code, with a cutoff of 420 eV (the middle of a smooth one), 4 × 2 k-points shifted off Γ, Gaussian smearing of 0.15 eV extrapolated to zero, and a dipole correction. Sites and saddles were run without spin, unless a test of each found a lower magnetic state. Each site and saddle is converged to 0.03 eV/Å on DFT's own forces, and each saddle's DFT curvature along its path is negative or nearly zero, unless a doubt says otherwise. Forces had an SCF tolerance of 1e-6 eV an atom, which is looser than the default. Each energy had the default, and the program's search for lower electronic states. In a magnetic slab that search keeps the order of the slab's moments.", "r²SCAN+rVV10": "Converged in the same way at its own lattice constant (+0.2%), with a cutoff of 450 eV. Its points began at PBEsol's, and it had no search of its own for other sites or paths.", "RPBE": "Converged in the same way at its own lattice constant (+1.6%), with a cutoff of 420 eV. Its points began at PBEsol's, and it had no search of its own for other sites or paths.", "search": "The learned potential PET-MAD-S v1.6.0 and then PET-OMAD-S v1.0.0, corrected to this case's 36 PBEsol points, proposed the structures. From 18 unlike places it found 8 sites and traced 6 paths between sites, and 3 exchanges with one surface atom, of which DFT followed the lowest if it came within about 0.6 eV of the hops. Every energy here is DFT's, but which sites a saddle joins, and the stability of each point in other directions, rest on that corrected potential.", "left_out": "The energies have no zero-point or thermal part, and no spin–orbit coupling. The cell is neutral, and the surface has no defects but those named."}, "known_errors": ["Against 5 measured barriers along steps, r²SCAN+rVV10's median error is 35% (0.27 eV), and against 10 measured Ehrlich–Schwoebel barriers it is 0.15 eV (120% of their mean size), with 0.68 eV the worst. PBEsol's are 39% and 136%, and RPBE's 30% and 98%. Always guessing the median measured value would err by 18% and 0.05 eV (44%), so both miss our marks. It was noticed afterwards that one measured descent probably counts from a trap at the step's brink. Counted so, r²SCAN+rVV10's median error falls to 0.10 eV (85%), which still misses. Real steps have kinks, at which descent can be easier. On flat faces, mostly of metals, r²SCAN+rVV10's barriers have a median error of 26% against 87 measurements, which misses our mark of 20%.", "Against 26 measured adsorption energies of metal atoms, nearly all on metals, r²SCAN+rVV10's median error is 26% (0.53 eV; always guessing the measured median gives 15%), and it binds too strongly in 21. That misses our mark of 10%.", "A harder search from other starts, begun on another potential, was made for 7 random cases of this sort (1 slower one had not ended, and may do worse). It changed none of 27 barriers by over 0.03 eV, and 1 more had a value in only one of the searches. Rearranged structures are only met by chance, and it met one over 0.1 eV below the usual search's lowest in none of those cases.", "In 4 random cases at steps, one more layer with a finer k-mesh and more vacuum changed barriers by a mean of 0.02 eV (4% of their mean size) and at most 0.05 eV, and adsorption energies by a mean of 0.01 eV (1% or less of their mean size) and at most 0.01 eV. It changed one case's Ehrlich–Schwoebel barriers by more, from +0.09 to -0.06 eV by a hop, and from -0.07 to -0.16 by exchange. Wider terraces weren't tried. "], "meanings": "An adsorption energy is from the clean slab and the free atom, and is negative where the atom binds. The terrace's hop runs along the step, between the first and second rows behind the edge's own. A barrier for descending counts from the lowest site at the brink, or from the terrace's if the brink has none. An Ehrlich–Schwoebel barrier is the descent's saddle less that of the terrace's hop. In an exchange the adatom takes the place of an atom of the edge, and pushes it out to the step's foot. Exchange on the terrace and along the foot isn't covered, though on some (100) faces it is the terrace's easier move.", "doubts": ["Some of these results are doubtful; see the notes after them."], "energies_eV": {"barrier for hopping on the terrace": {"PBEsol": 0.197, "r²SCAN+rVV10": 0.207, "RPBE": 0.185}, "barrier for hopping along the step's foot": {"PBEsol": 0.605, "r²SCAN+rVV10": 0.615, "RPBE": 0.549}, "barrier for descending by a hop": {"PBEsol": 0.452, "r²SCAN+rVV10": 0.456, "RPBE": 0.347}, "Ehrlich–Schwoebel barrier, by a hop": {"PBEsol": 0.378, "r²SCAN+rVV10": 0.378, "RPBE": 0.267}, "barrier for descending by exchange": {"PBEsol": 0.897, "r²SCAN+rVV10": 0.841, "RPBE": 0.795}, "Ehrlich–Schwoebel barrier, by exchange": {"PBEsol": 0.822, "r²SCAN+rVV10": 0.764, "RPBE": 0.715}, "energy at the step's foot, from the terrace": {"PBEsol": -1.104, "r²SCAN+rVV10": -1.075, "RPBE": -0.912}, "adsorption energy at the step's foot": {"PBEsol": -5.948, "r²SCAN+rVV10": -5.732, "RPBE": -4.783}}, "agreement_between_methods": ["The barrier for hopping along the step's foot spans 0.066 eV among these 3 methods, or 11% of their mean size.", "The adsorption energy at the step's foot spans 1.165 eV among these 3 methods, or 21% of their mean size.", "Of descent by a hop and descent by exchange, descent by a hop is lower in PBEsol, r²SCAN+rVV10 and RPBE.", "They agree on the sign of each energy that more than one of them gives."], "rates_per_second": {"about": "At 25, 100, 250 and 400 °C, for crossing one copy of that saddle from the site that its barrier counts from, by transition-state theory with no tunnelling or recrossing. Every method takes PBEsol's prefactors, which treat the adatom alone, on a held slab, as a quantum harmonic oscillator. The prefactors haven't been checked against measurements, and an error of 0.1 eV in a barrier changes a rate 49-fold at 25 °C and 5.6-fold at 400 °C.", "hopping on the terrace": {"prefactor": "1.9e12, 1.9e12, 1.9e12, 1.9e12 (from vibrations of 2.4, 2.4 and 5.2 THz at the site, and 3.0 and 5.3 THz across the saddle)", "PBEsol": "8.8e8, 4.1e9, 2.4e10, 6.3e10", "r²SCAN+rVV10": "5.9e8, 3.0e9, 1.9e10, 5.3e10", "RPBE": "1.4e9, 5.9e9, 3.1e10, 7.7e10", "fastest_over_slowest": "2.4, 2, 1.6, 1.5"}, "hopping along the step's foot": {"prefactor": "3.4e12, 3.4e12, 3.3e12, 3.3e12 (from vibrations of 2.6, 3.4 and 4.3 THz at the site, and 2.4 and 4.9 THz across the saddle)", "PBEsol": "2.0e2, 2.3e4, 5.0e6, 9.9e7", "r²SCAN+rVV10": "1.4e2, 1.7e4, 4.0e6, 8.3e7", "RPBE": "1.8e3, 1.3e5, 1.7e7, 2.6e8", "fastest_over_slowest": "13, 7.8, 4.3, 3.1"}, "descending by a hop": {"prefactor": "1.5e12, 1.5e12, 1.5e12, 1.5e12 (from vibrations of 2.0, 2.0 and 5.3 THz at the site, and 2.7 and 5.4 THz across the saddle)", "PBEsol": "3.3e4, 1.1e6, 6.5e7, 6.0e8", "r²SCAN+rVV10": "2.9e4, 1.0e6, 5.9e7, 5.6e8", "RPBE": "2.0e6, 3.0e7, 6.6e8, 3.7e9", "fastest_over_slowest": "70, 30, 11, 6.5"}, "descending by exchange": {"prefactor": "1.9e12, 1.9e12, 1.9e12, 1.9e12 (assumed to be that for hopping on the terrace, so these rates may be tenfold off or more)", "PBEsol": "1.3e-3, 1.4e0, 4.3e3, 3.6e5", "r²SCAN+rVV10": "1.1e-2, 8.2e0, 1.5e4, 9.5e5", "RPBE": "6.8e-2, 3.4e1, 4.1e4, 2.1e6", "fastest_over_slowest": "53, 24, 9.6, 5.8"}}, "sites_and_saddles_in_PBEsol": {"terrace site": {"nearest_neighbours_A": "1 Ru at 2.62, 2 Ru at 2.63", "distance_beyond_the_edge's_row_A": -2.99, "height_over_the_edge's_row_A": 2.11, "most_displaced_atom_of_the_slab": "Ru, by 0.08 Å", "adatom's_Bader_charge_e": 0.21, "adatom's_Hirshfeld_moment_muB": 0.0, "change_in_the_work_function_eV": -0.09, "atoms_around_the_adatom_A": "Sb 0.00 0.00 0.00; Ru 0.00 -1.15 -2.35; Ru -1.41 1.27 -1.82; Ru 1.41 1.27 -1.82; Ru 0.00 3.46 -1.40; Ru -2.70 -1.07 -2.37; Ru 2.70 -1.07 -2.37; Ru 0.00 0.91 -4.04"}, "saddle on the terrace": {"energy_over_the_terrace_site_eV": 0.197, "nearest_neighbours_A": "1 Ru at 2.56, 1 Ru at 2.57, 1 Ru at 3.06", "distance_beyond_the_edge's_row_A": -3.42, "height_over_the_edge's_row_A": 2.17, "most_displaced_atom_of_the_slab": "Ru, by 0.07 Å", "adatom's_Bader_charge_e": 0.21, "adatom's_Hirshfeld_moment_muB": 0.0, "change_in_the_work_function_eV": -0.09, "adatom's_rough_share_of_the_motion_along_the_path": 0.97, "atoms_around_the_adatom_A": "Sb 0.00 0.00 0.00; Ru 0.76 -0.69 -2.34; Ru -0.66 1.71 -1.81; Ru -1.93 -0.62 -2.29; Ru 2.07 1.66 -1.78; Ru -0.60 -2.91 -2.84; Ru -3.32 1.68 -1.82; Ru 0.74 3.86 -1.37"}, "site at the brink": {"energy_over_the_terrace_site_eV": 0.123, "nearest_neighbours_A": "1 Ru at 2.63, 2 Ru at 2.65", "distance_beyond_the_edge's_row_A": -1.4, "height_over_the_edge's_row_A": 2.17, "most_displaced_atom_of_the_slab": "Ru, by 0.06 Å", "adatom's_Bader_charge_e": 0.18, "adatom's_Hirshfeld_moment_muB": 0.0, "change_in_the_work_function_eV": -0.02, "atoms_around_the_adatom_A": "Sb 0.00 0.00 0.00; Ru 0.00 1.91 -1.82; Ru -1.35 -0.32 -2.26; Ru 1.35 -0.32 -2.26; Ru -2.71 1.85 -1.80; Ru 2.71 1.86 -1.80; Ru 0.00 -2.62 -2.77"}, "saddle of the descent by a hop": {"energy_over_the_terrace_site_eV": 0.575, "nearest_neighbours_A": "2 Ru at 2.54", "distance_beyond_the_edge's_row_A": 0.71, "height_over_the_edge's_row_A": 2.07, "most_displaced_atom_of_the_slab": "Ru, by 0.04 Å", "adatom's_Bader_charge_e": 0.17, "adatom's_Hirshfeld_moment_muB": 0.0, "change_in_the_work_function_eV": 0.0, "adatom's_rough_share_of_the_motion_along_the_path": 0.98, "atoms_around_the_adatom_A": "Sb 0.00 0.00 0.00; Ru 1.35 -0.23 -2.13; Ru -1.35 -0.23 -2.13; Ru 0.00 -2.39 -2.65; Ru 0.00 -0.43 -4.29; Ru 1.35 1.88 -3.76; Ru -1.35 1.88 -3.76; Ru -2.69 -2.38 -2.65; Ru 2.69 -2.38 -2.65"}, "saddle of the descent by exchange": {"energy_over_the_terrace_site_eV": 1.019, "nearest_neighbours_A": "1 Ru at 2.55, 1 Ru at 2.57, 1 Ru at 2.77, 1 Ru at 2.87", "distance_beyond_the_edge's_row_A": -0.53, "height_over_the_edge's_row_A": 1.58, "most_displaced_atom_of_the_slab": "Ru, by 1.36 Å, with its neighbours 2 Ru at 2.37, 1 Sb at 2.55, 1 Ru at 2.72 Å", "adatom's_Bader_charge_e": 0.12, "adatom's_Hirshfeld_moment_muB": 0.0, "change_in_the_work_function_eV": -0.03, "adatom's_rough_share_of_the_motion_along_the_path": 0.3, "atoms_around_the_adatom_A": "Sb 0.00 0.00 0.00; Ru -1.23 1.94 -1.11; Ru 0.93 -1.45 -1.91; Ru 2.21 0.92 -1.38; Ru -1.79 -1.30 -1.83; Ru -3.32 0.86 -1.38; Ru 0.86 0.68 -3.54; Ru -1.78 0.70 -3.46"}, "site at the step's foot": {"energy_over_the_terrace_site_eV": -1.104, "nearest_neighbours_A": "2 Ru at 2.72, 2 Ru at 2.75, 1 Ru at 2.76", "distance_beyond_the_edge's_row_A": 2.38, "height_over_the_edge's_row_A": 0.2, "most_displaced_atom_of_the_slab": "Ru, by 0.06 Å", "adatom's_Bader_charge_e": 0.17, "adatom's_Hirshfeld_moment_muB": 0.0, "change_in_the_work_function_eV": 0.0, "atoms_around_the_adatom_A": "Sb 0.00 0.00 0.00; Ru -1.38 -0.19 -2.34; Ru 1.38 -0.19 -2.34; Ru -1.35 -2.30 -0.69; Ru 1.35 -2.30 -0.69; Ru 0.00 2.09 -1.81; Ru 0.00 -2.48 -2.83; Ru -2.71 2.08 -1.86; Ru 2.71 2.08 -1.86"}, "saddle along the step's foot": {"energy_over_the_terrace_site_eV": -0.499, "nearest_neighbours_A": "1 Ru at 2.58, 1 Ru at 2.78, 1 Ru at 2.81, 1 Ru at 2.84", "distance_beyond_the_edge's_row_A": 2.86, "height_over_the_edge's_row_A": 0.17, "most_displaced_atom_of_the_slab": "Ru, by 0.12 Å", "adatom's_Bader_charge_e": 0.19, "adatom's_Hirshfeld_moment_muB": 0.0, "change_in_the_work_function_eV": -0.01, "adatom's_rough_share_of_the_motion_along_the_path": 0.97, "atoms_around_the_adatom_A": "Sb 0.00 0.00 0.00; Ru 0.09 -0.66 -2.49; Ru -1.27 1.58 -1.90; Ru 0.08 -2.70 -0.77; Ru 1.42 1.57 -1.90; Ru -2.62 -0.64 -2.37; Ru 2.78 -0.64 -2.38; Ru -2.61 -2.74 -0.78; Ru 2.77 -2.75 -0.78; Ru 0.08 3.92 -1.43"}}, "clean_surface": {"work_function_eV": {"PBEsol": 4.84, "r²SCAN+rVV10": 4.81, "RPBE": 4.54}, "largest_Hirshfeld_moment_of_an_atom_muB": {"PBEsol": 0.0, "r²SCAN+rVV10": 1.0, "RPBE": 0.0}}, "free_atom": {"moment_muB": {"PBEsol": 3.0, "r²SCAN+rVV10": 3.0, "RPBE": 3.0}}, "notes_on_the_results": {"doubts": ["For the saddle of the descent by exchange, the program warned in r²SCAN+rVV10 that it couldn't confirm the electronic state as the lowest.", "The clean slab is magnetic in r²SCAN+rVV10 (up to 1.00 μB on an atom), but not in PBEsol and RPBE. That magnetism may be an error of the functional, which its values then carry."]}, "run_times": ["r²SCAN+rVV10 relaxation of a bulk metal in the DFT code (2 atoms): 12 s on 8 vCPUs (AMD EPYC).", "r²SCAN+rVV10 relaxation of a clean slab (108 atoms): 6,406 s on 16 vCPUs (AMD EPYC).", "PBEsol relaxation of a bulk metal in the DFT code (2 atoms): 8 s on 8 vCPUs (AMD EPYC).", "PBEsol relaxation of a clean slab, 2 runs (108 atoms): 129 to 625 s each on 16 vCPUs (AMD EPYC).", "search for sites and paths on the learned potential PET-MAD-S v1.6.0 (109 atoms): 499 s on 8 vCPUs (Intel Xeon).", "PBEsol single points that steer the search in the DFT code, 3 runs (109 atoms): 305 to 514 s each on 16 vCPUs (AMD EPYC, AMD EPYC 9755, Intel Xeon).", "search for sites and paths on the learned potential PET-OMAD-S v1.0.0, corrected to the DFT points so far, 3 runs (109 atoms): 194 to 474 s each on 8 vCPUs (AMD EPYC).", "PBEsol points that settle a minimum, and its search for lower states, in the DFT code, 4 runs (109 atoms): 558 to 1,021 s each on 16 vCPUs (AMD EPYC, Intel Xeon).", "PBEsol points that settle a saddle, and its search for lower states, in the DFT code, 4 runs (109 atoms): 492 to 774 s each on 16 vCPUs (AMD EPYC, Intel Xeon).", "PBEsol single point of a clean slab, with the search for lower states, in the DFT code (108 atoms): 435 s on 16 vCPUs (AMD EPYC).", "PBEsol states of a free atom in the DFT code (1 atoms): 12 s on 8 vCPUs (AMD EPYC).", "PBEsol single points for the adatom's vibrations in the DFT code, 6 runs (109 atoms): 275 to 1,211 s each on 16 vCPUs (AMD EPYC, AMD EPYC 9755, Intel Xeon).", "r²SCAN+rVV10 single point of a clean slab, with the search for lower states, in the DFT code (108 atoms): 4,851 s on 16 vCPUs (AMD EPYC).", "r²SCAN+rVV10 states of a free atom in the DFT code (1 atoms): 40 s on 8 vCPUs (AMD EPYC).", "r²SCAN+rVV10 points that settle a minimum, and its search for lower states, in the DFT code, 3 runs (109 atoms): 2,497 to 3,813 s each on 32 vCPUs (AMD EPYC, Intel Xeon).", "r²SCAN+rVV10 points that settle a saddle, and its search for lower states, in the DFT code, 4 runs (109 atoms): 2,284 to 10,570 s each on 32 vCPUs (AMD EPYC, Intel Xeon).", "RPBE relaxation of a bulk metal in the DFT code (2 atoms): 8 s on 8 vCPUs (AMD EPYC).", "RPBE relaxation of a clean slab, 2 runs (108 atoms): 229 to 538 s each on 16 vCPUs (AMD EPYC).", "RPBE single point of a clean slab, with the search for lower states, in the DFT code (108 atoms): 675 s on 16 vCPUs (AMD EPYC).", "RPBE states of a free atom in the DFT code (1 atoms): 14 s on 8 vCPUs (AMD EPYC).", "RPBE points that settle a minimum, and its search for lower states, in the DFT code, 3 runs (109 atoms): 618 to 1,266 s each on 16 vCPUs (Intel Xeon).", "RPBE points that settle a saddle, and its search for lower states, in the DFT code, 4 runs (109 atoms): 681 to 2,898 s each on 16 vCPUs (AMD EPYC, Intel Xeon)."]}